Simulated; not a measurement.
{"formula": "Ag2HgGeSe2S2", "space_group": "C2", "property": "electric field gradients and quadrupole couplings", "method": {"name": "r²SCAN+rVV10", "program": "dft", "known_error": "These runs use's own PAW data, which differ from the ground state's."}, "notes": ["The gradients are for atoms at rest. Vzz is the tensor's principal value of largest size. A coupling is the size of eQVzz/h, for the isotope's tabulated quadrupole moment Q (Stone, IAEA, INDC(NDS)-0833, 2021).", "Spin–orbit coupling is left out, which can move the gradients at and beside Hg. In our tests it moved some heavy elements' by next to nothing, and Bi's in Bi₂Se₃ by over half.", "We haven't compared a gradient at Hg with measurement, so the known error doesn't cover it.", "The remaining notes are on the crystal's structure and ground state.", "r²SCAN+rVV10 puts Cu's and Ag's filled d levels too high, so such a compound's gap is typically 0.6 to 1.1 eV too narrow, and can close."], "caution": "Some of these results are doubtful; see the notes after them.", "values": {"sites": {"Ag": {"Vzz_1e21_V_per_m2": -7.83, "asymmetry": 0.83}, "Hg": {"Vzz_1e21_V_per_m2": 23.1, "asymmetry": 0.7, "Vzz_axis": "at 80° to its shortest bond (to Se)", "isotope": "201Hg", "quadrupole_coupling_size_MHz": 216, "highest_NQR_line_MHz": 116}, "Ge": {"Vzz_1e21_V_per_m2": -2.35, "asymmetry": 0.53, "isotope": "73Ge", "quadrupole_coupling_size_MHz": 11.1, "highest_NQR_line_MHz": 1.81}, "Se": {"Vzz_1e21_V_per_m2": -26.6, "asymmetry": 0.91}, "S": {"Vzz_1e21_V_per_m2": 12.7, "asymmetry": 0.55, "isotope": "33S", "quadrupole_coupling_size_MHz": 21.3, "highest_NQR_line_MHz": 11.2}}}, "structure": {"cell": {"a": 12.978, "b": 5.687, "c": 5.764, "beta": 115.45}, "sites": [["Ag", "4c", 0.2427, 0, 0.2915], ["Hg", "2a", 0, 0.3998, 0], ["Ge", "2b", 0, 0.9313, 0.5], ["Se", "4c", 0.1313, 0.1796, 0.829], ["S", "4c", 0.1072, 0.7241, 0.3598]], "relaxed_in": "r²SCAN+rVV10", "starting_structure": "a calculated one from the Open Quantum Materials Database"}, "ground_state": {"method": "r²SCAN+rVV10", "program": "dft", "energy_above_hull_meV_per_atom": 21, "magnetic_order": "none"}, "notes_on_the_results": {"notes": ["Where the asymmetry is near 1, Vzz's sign and axis say little.", "The remaining notes are on the crystal's structure and ground state.", "The crystal's relaxation moved far from the starting structure."]}, "run_times": {"this_property": ["r²SCAN+rVV10 single point with electric field gradients (8 atoms, 200 k-points): 23 s on 4 vCPUs (Intel Xeon)."]}}